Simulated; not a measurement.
{"formula": "NaInW2O8", "space_group": "P2/c", "property": "phonon spectrum", "method": {"name": "harmonic phonons by finite displacements in r²SCAN", "program": "The DFT code for the forces and phonopy 4.13 for the interpolation, with our own scripts for the force constants and sums", "known_error": "In our tests of r²SCAN on insulators without moments, the highest optical frequency at Γ, without any longitudinal shift, was typically 1.3% from the measured one (91 crystals) and the entropy at 298 K 1.2% (62), with nine in ten within about 6 and 4%, but one soft polar mode was 30% too low."}, "notes": ["The force constants are from frozen waves at 8 distinct wavevectors, on a superlattice that is at least 10 Å across.", "The LO–TO splitting is from Born charges and ε∞ found by perturbation theory with r²SCAN.", "The sums over the modes are given whether or not the crystal survives to each temperature, and leave out anharmonicity and thermal expansion.", "An instability between the calculated wavevectors could be missed, as could a weak one to a uniform strain.", "The Debye temperature is that of a Debye spectrum with the same mean frequency, and can lie far from the usual one, which rests on the sound waves.", "The dispersion's lines are in the reciprocal axes of the conventional cell, and run from Γ up to the wave that doubles the primitive cell. A point with * is interpolated, which is least sure for the lowest branches, and can make a real mode imaginary. At ζ = 0 the longitudinal modes have their shift for that direction.", "Wavevectors q are in the reciprocal axes of the conventional cell.", "The values leave out spin–orbit coupling.", "The remaining notes are on the crystal's structure and ground state.", "In a wide-gap oxide of Ti, V, Nb, Ta, Mo or W, the gap in r²SCAN is typically 0 to 15% below the measured edge of absorption, by our tests."], "structure": {"cell": {"a": 10.077, "b": 5.835, "c": 5.037, "beta": 90.96}, "sites": [["Na", "2e", 0, 0.1829, 0.25], ["In", "2f", 0.5, 0.1859, 0.25], ["W", "4g", 0.2545, 0.3213, 0.7529], ["O", "4g", 0.1405, 0.1298, 0.621], ["O", "4g", 0.1652, 0.4063, 0.059], ["O", "4g", 0.3663, 0.3949, 0.4506], ["O", "4g", 0.3823, 0.1237, 0.8959]], "relaxed_in": "r²SCAN", "starting_structure": "a measured one from the Crystallography Open Database"}, "values": {"has_imaginary_modes": false, "highest_frequency_cm-1": 992, "optical_frequencies_at_gamma_cm-1": [62, 67, 87, 90, 117, 127, 131, 137, 147, 151, 165, 168, 168, 169, 176, 183, 184, 193, 200, 202, 213, 217, 233, 238, 245, 245, 254, 264, 265, 265, 273, 278, 282, 288, 304, 326, 328, 328, 351, 369, 374, 400, 402, 424, 436, 453, 466, 469, 493, 496, 517, 520, 544, 590, 596, 616, 644, 688, 694, 709, 717, 755, 792, 794, 830, 945, 945, 962, 991], "frequencies_at_zone_boundary_cm-1": {"q = (1/2, 0, 0)": [29, 32, 45, 52, 59, 92, 93, 103, 123, 129, 131, 154, 155, 159, 170, 172, 177, 178, 179, 186, 193, 195, 200, 211, 232, 238, 240, 244, 245, 261, 264, 265, 273, 275, 281, 284, 296, 310, 322, 328, 330, 351, 369, 375, 401, 402, 423, 437, 456, 470, 471, 492, 498, 514, 529, 545, 592, 596, 614, 644, 695, 709, 711, 712, 789, 797, 818, 830, 945, 945, 985, 991], "q = (0, 1/2, 0)": [46, 65, 69, 70, 73, 85, 89, 113, 124, 144, 144, 154, 155, 156, 156, 165, 176, 177, 182, 190, 199, 199, 207, 218, 227, 229, 233, 234, 240, 246, 253, 255, 263, 282, 282, 305, 306, 316, 318, 325, 334, 381, 382, 386, 409, 413, 429, 430, 454, 470, 482, 485, 493, 525, 527, 551, 606, 612, 624, 683, 694, 702, 712, 741, 746, 768, 803, 831, 953, 961, 969, 987], "q = (1/2, 1/2, 0)": [54, 67, 74, 74, 77, 80, 83, 107, 131, 147, 150, 152, 156, 158, 159, 162, 169, 174, 181, 187, 196, 202, 203, 212, 214, 230, 237, 238, 244, 245, 256, 261, 264, 280, 295, 298, 309, 311, 313, 327, 335, 376, 384, 384, 410, 413, 429, 430, 461, 462, 485, 489, 492, 518, 531, 551, 607, 621, 622, 681, 683, 694, 716, 742, 754, 763, 816, 823, 953, 961, 970, 987], "q = (0, 0, 1/2)": [73, 73, 84, 84, 87, 87, 107, 107, 122, 122, 139, 139, 154, 154, 172, 172, 179, 179, 193, 193, 197, 197, 207, 207, 223, 223, 225, 225, 240, 240, 260, 260, 279, 279, 297, 297, 319, 319, 331, 331, 347, 347, 362, 362, 413, 413, 426, 426, 451, 451, 472, 472, 522, 522, 528, 528, 612, 612, 673, 673, 693, 693, 733, 733, 793, 793, 804, 804, 955, 955, 968, 968], "q = (1/2, 0, 1/2)": [74, 74, 83, 83, 90, 90, 106, 106, 122, 122, 136, 136, 155, 155, 168, 168, 177, 177, 197, 197, 204, 204, 205, 205, 212, 212, 231, 231, 245, 245, 249, 249, 286, 286, 297, 297, 314, 314, 332, 332, 350, 350, 362, 362, 413, 413, 425, 425, 451, 451, 472, 472, 518, 518, 531, 531, 610, 610, 680, 680, 691, 691, 733, 733, 783, 783, 811, 811, 954, 954, 969, 969], "q = (1/2, 1/2, 1/2)": [78, 78, 90, 90, 93, 93, 111, 111, 126, 126, 132, 132, 150, 150, 168, 168, 188, 188, 189, 189, 200, 200, 208, 208, 215, 215, 238, 238, 247, 247, 258, 258, 282, 282, 293, 293, 306, 306, 338, 338, 354, 354, 361, 361, 411, 411, 436, 436, 463, 463, 484, 484, 513, 513, 523, 523, 623, 623, 634, 634, 688, 688, 744, 744, 785, 785, 801, 801, 955, 955, 968, 968], "q = (0, 1/2, 1/2)": [80, 80, 86, 86, 94, 94, 107, 107, 127, 127, 130, 130, 151, 151, 175, 175, 181, 181, 196, 196, 201, 201, 212, 212, 215, 215, 230, 230, 240, 240, 267, 267, 282, 282, 292, 292, 306, 306, 339, 339, 352, 352, 363, 363, 411, 411, 436, 436, 464, 464, 482, 482, 514, 514, 522, 522, 620, 620, 637, 637, 688, 688, 742, 742, 787, 787, 800, 800, 953, 953, 970, 970]}, "dispersion_cm-1": {"(ζ, 0, 0)": {"ζ = 0": [0, 0, 0, 62, 67, 87, 90, 117, 129, 131, 137, 150, 151, 165, 168, 168, 169, 177, 183, 191, 193, 200, 202, 217, 219, 233, 244, 245, 251, 254, 264, 265, 271, 273, 282, 288, 304, 304, 326, 328, 330, 351, 369, 374, 400, 403, 424, 436, 453, 469, 471, 493, 496, 517, 530, 544, 591, 596, 616, 644, 694, 705, 709, 717, 792, 794, 818, 830, 945, 945, 985, 991], "ζ = 1/4*": [17, 21, 34, 55, 64, 90, 92, 111, 126, 130, 134, 153, 153, 161, 170, 170, 173, 178, 181, 187, 193, 199, 201, 213, 226, 237, 241, 244, 249, 256, 264, 268, 271, 274, 281, 286, 299, 308, 323, 329, 330, 351, 369, 374, 401, 402, 423, 436, 454, 470, 471, 493, 497, 516, 529, 545, 591, 596, 615, 644, 694, 707, 709, 715, 790, 796, 818, 830, 945, 945, 985, 991], "ζ = 1/2": [29, 32, 45, 52, 59, 92, 93, 103, 123, 129, 131, 154, 155, 159, 170, 172, 177, 178, 179, 186, 193, 195, 200, 211, 232, 238, 240, 244, 245, 261, 264, 265, 273, 275, 281, 284, 296, 310, 322, 328, 330, 351, 369, 375, 401, 402, 423, 437, 456, 470, 471, 492, 498, 514, 529, 545, 592, 596, 614, 644, 695, 709, 711, 712, 789, 797, 818, 830, 945, 945, 985, 991]}, "(0, ζ, 0)": {"ζ = 0": [0, 0, 0, 62, 67, 90, 91, 117, 127, 131, 140, 147, 151, 165, 168, 169, 173, 176, 184, 190, 193, 200, 202, 213, 217, 234, 239, 245, 245, 254, 265, 265, 265, 273, 278, 282, 288, 304, 326, 328, 351, 358, 369, 378, 400, 402, 424, 453, 463, 466, 469, 496, 505, 520, 535, 544, 590, 616, 644, 677, 688, 694, 717, 721, 755, 794, 802, 830, 945, 962, 973, 991], "ζ = 1/4*": [27, 42, 58, 68, 69, 81, 87, 117, 127, 135, 139, 155, 155, 157, 167, 170, 174, 183, 183, 188, 192, 198, 204, 217, 222, 231, 234, 236, 245, 254, 256, 259, 268, 276, 282, 289, 291, 309, 327, 330, 343, 369, 381, 382, 399, 402, 439, 444, 452, 465, 476, 491, 500, 523, 531, 548, 592, 619, 634, 682, 689, 700, 713, 731, 748, 787, 799, 832, 948, 962, 971, 989], "ζ = 1/2": [46, 65, 69, 70, 73, 85, 89, 113, 124, 144, 144, 154, 155, 156, 156, 165, 176, 177, 182, 190, 199, 199, 207, 218, 227, 229, 233, 234, 240, 246, 253, 255, 263, 282, 282, 305, 306, 316, 318, 325, 334, 381, 382, 386, 409, 413, 429, 430, 454, 470, 482, 485, 493, 525, 527, 551, 606, 612, 624, 683, 694, 702, 712, 741, 746, 768, 803, 831, 953, 961, 969, 987]}, "(0, 0, ζ)": {"ζ = 0": [0, 0, 0, 62, 67, 87, 90, 117, 128, 131, 137, 147, 151, 165, 168, 168, 169, 177, 183, 184, 193, 200, 202, 213, 217, 233, 241, 245, 249, 254, 264, 265, 270, 273, 282, 288, 304, 318, 326, 328, 351, 366, 369, 374, 400, 409, 424, 436, 453, 468, 469, 493, 496, 517, 538, 544, 596, 616, 644, 681, 694, 709, 717, 733, 791, 792, 794, 830, 945, 945, 969, 991], "ζ = 1/4*": [45, 49, 73, 76, 86, 98, 102, 113, 119, 125, 135, 139, 142, 153, 158, 171, 175, 179, 191, 191, 197, 198, 202, 208, 227, 229, 231, 242, 248, 249, 249, 260, 272, 276, 292, 301, 313, 322, 323, 334, 349, 358, 364, 371, 408, 412, 420, 433, 448, 465, 466, 486, 505, 514, 534, 542, 594, 623, 662, 678, 686, 703, 720, 742, 787, 793, 798, 821, 947, 953, 965, 983], "ζ = 1/2": [73, 73, 84, 84, 87, 87, 107, 107, 122, 122, 139, 139, 154, 154, 172, 172, 179, 179, 193, 193, 197, 197, 207, 207, 223, 223, 225, 225, 240, 240, 260, 260, 279, 279, 297, 297, 319, 319, 331, 331, 347, 347, 362, 362, 413, 413, 426, 426, 451, 451, 472, 472, 522, 522, 528, 528, 612, 612, 673, 673, 693, 693, 733, 733, 793, 793, 804, 804, 955, 955, 968, 968]}}, "density_of_states": {"bin_width_cm-1": 50, "percent_of_modes": [1, 8, 8, 13, 11, 9, 7, 4, 6, 6, 5, 1, 3, 4, 3, 3, 3, 0, 1, 5]}, "mean_frequency_cm-1": 378, "mean_frequency_by_element_cm-1": {"Na": 196, "In": 169, "W": 193, "O": 473}, "debye_temperature_of_the_mean_frequency_K": 725, "widest_gap_cm-1": 112, "branch_groups": [{"branches": 44, "range_cm-1": [0, 386], "kinetic_energy_percent": {"O": 49, "W": 25, "Na": 14, "In": 13}}, {"branches": 12, "range_cm-1": [399, 552], "kinetic_energy_percent": {"O": 95}}, {"branches": 12, "range_cm-1": [590, 832], "kinetic_energy_percent": {"O": 95}}, {"branches": 4, "range_cm-1": [944, 992], "kinetic_energy_percent": {"O": 94}}], "zero_point_energy_meV_per_atom": 70.3, "vibrational_free_energy_meV_per_atom": {"50 K": 70, "100 K": 68, "200 K": 59, "298 K": 42, "600 K": -45, "1000 K": -215}, "vibrational_entropy_J_per_K_mol_atoms": {"50 K": 1.5, "100 K": 5.2, "200 K": 13.2, "298 K": 19.9, "600 K": 34.6, "1000 K": 46.6}, "isochoric_heat_capacity_J_per_K_mol_atoms": {"50 K": 3.1, "100 K": 8.2, "200 K": 14.9, "298 K": 18.6, "600 K": 22.8, "1000 K": 24.1}, "isochoric_specific_heat_at_298_K_J_per_g_K": 0.352, "mean_on_site_force_constant_N_per_m": {"Na": 56, "In": 250, "W": 771, "O": 265}, "rms_displacement_along_one_axis_at_298_K_Å": {"Na": 0.109, "In": 0.074, "W": 0.068, "O": 0.089}, "rms_displacement_along_one_axis_at_0_K_Å": {"Na": 0.064, "In": 0.034, "W": 0.028, "O": 0.056}, "rms_displacement_by_axis_at_298_K_Å": {"Na": {"a": 0.099, "b": 0.116, "c": 0.111}, "In": {"a": 0.073, "b": 0.078, "c": 0.071}, "W": {"a": 0.073, "b": 0.068, "c": 0.062}, "O": {"a": 0.089, "b": 0.09, "c": 0.087}}}, "ground_state": {"method": "r²SCAN", "program": "dft", "energy_above_hull_meV_per_atom": 0, "magnetic_order": "none"}, "notes_on_the_results": {"notes": ["The optical frequencies at Γ are without the shift of the longitudinal modes, which takes none above the highest.", "The zone's boundary is listed only where a wave doubles the cell. The softest mode there has 57% of its kinetic energy on W, 24% on In and 19% on O, and moves the atoms mostly along b."]}, "run_times": {"this_property": ["r²SCAN single point, 39 runs (24 atoms, 32 k-points): 20 to 31 s each on 4 vCPUs (AMD EPYC), summing to 17 min.", "r²SCAN single point, 127 runs (48 atoms, 16 k-points): 10 to 33 s each on 16 vCPUs, summing to 34 min.", "r²SCAN DFPT permittivity and Born charges with their ground state (24 atoms, 36 k-points, further k-points of its own for the field's response): 15 s on 16 vCPUs (AMD EPYC).", "phonopy, phonon spectrum and thermal properties from given force constants (24 atoms): 16 s on 4 vCPUs (Intel Xeon).", "phonopy, phonon density of states from given force constants (24 atoms): 6 s on 4 vCPUs (Intel Xeon).", "phonopy, phonon dispersion from given force constants (24 atoms): 2 s on 4 vCPUs (Intel Xeon).", "Together these used 10 vCPU-hours."]}}